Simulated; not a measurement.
{"property": "binding energies and charge levels of a defect pair", "host": "β-Ga₂O₃", "formula": "Ga2O3", "space_group": "C2/m", "defect": "In on a site of Ga next to Sn on a site of Ga", "symbol": "In_Ga–Sn_Ga", "method": "The defects' values and the gaps are calculated by DFT, and not measured. The main ones are the hybrid HSE06's, with PBE0's and r²SCAN's beside them where those were obtained. The program is the DFT code, a plane-wave PAW code, at 420 eV, with one mean-value k-point in each supercell. In every functional the cell is held at r²SCAN's lattice, and the host's sites and the distances between them are r²SCAN's. At each charge r²SCAN relaxed many starts in the small cell (sites, bonds made or broken, spins and random moves), and the best of those in the main cell. HSE06 then relaxed the best few at the charges that might be stable, with further starts where a carrier might settle on one atom. PBE0, whose gap is wider, relaxed HSE06's lowest states again. Charged cells have Kumagai and Oba's correction (Phys. Rev. B 89, 195205), by our own code, with the static permittivity. Band edges are the perfect crystal's in the same functional, a hybrid's from a coarse mesh plus r²SCAN's change to a fine one, and they aren't shifted to the measured gap. As a check of the size, r²SCAN's lowest structures were relaxed again in the large cell. There is no spin–orbit coupling, dispersion term or vibrational energy. Each run's spin is collinear and fixed. Open shells with no net spin were tried only on dangling bonds in a covalent crystal, or where some moments had turned over by themselves. Holes on separate anions were mostly tried only with parallel spins, so their net spin is undecided.", "known_error": "Against 60 measured levels of pairs, most of them in Si and none a deep one in an oxide, this method's HSE06 missed by 0.09 eV on average and by at most 0.42, so close levels or spins may be in the wrong order, and 14 of the 60 came out metastable or at or beyond a band's edge. Against 18 measured binding energies HSE06 missed by 0.21 eV on average and by at most 0.74, nearly always binding too strongly. Other functionals' values weren't checked against measurements. Levels in wide-gap oxides and nitrides are probably less sure, since they move with the share of exact exchange. The large cell moved about 95% of r²SCAN's levels and bindings by 0.09 eV or less, though it tends to move a layered host's further. Searching 61 defects again, with three times the random moves, found a lower state in HSE06 for 5 of them, by 0.2 to 0.5 eV, and at 7 of 183 stable charges.", "definitions": "The two parts are nearest neighbours of their kinds of site, and an interstitial lies beside its partner or on an atom beside it. A binding energy is the separate parts' energy less the pair's, so it's positive where they attract. At a fixed charge the parts share it in the cheapest way that their counted states allow, which may leave a hole (h⁺) or an electron (e⁻) to the crystal. At a given Fermi level each has its own stable charge, and electrons come and go at that level. A neutral defect is the lowest of its neutral state and its charged ones with their carriers given to the crystal, at the band's edge or self-trapped. Each charge has the lowest sites, shape and spin that were found for it, so a level may join states on unlike sites. Levels are thermodynamic. Stable charges, structures and unlabelled values are HSE06's. A level at or just beyond an edge is of a localised state, and may lie inside the real gap, above all where HSE06's is too narrow. Another functional's values are for the same charges, from its own valence band, and may lie outside its own gap. They're left out where no such state was obtained in it, or its lowest isn't counted. A state isn't counted if a carrier has over 30% of its weight spread on the far half of the atoms, so shallow, hydrogen-like levels are missing, and such a donor or acceptor shows as charged across the gap. Nor is one in which the host breaks down at an extreme charge, by joining its anions with more holes than the parts bring or by further atoms leaving their sites, though most that have a milder charge's shape do count, as do most pairs with v_O at +2. Such states weren't searched in full. A state's energy is its cell's less the perfect cell's, with its electrons exchanged at the valence band's top and no reservoir for its atoms. Its nearest atoms are in Å from its middle. An atom's moment is the spin in its share of the cell, which can be a neighbour's dangling bond's. A small v is a vacancy.", "band_gap_eV": {"HSE06": 4.18, "PBE0": 4.9, "r2SCAN": 3.03}, "binding_energies": {"at_fixed_charge": [{"reaction": "In_Ga(0) + Sn_Ga(+1) → In_Ga–Sn_Ga(+1)", "binding_eV": {"HSE06": -0.01, "PBE0": -0.01, "r2SCAN": 0.0, "r2SCAN_in_the_large_cell": 0.02}}], "by_fermi_level_in_HSE06": [{"fermi_level": "the host's own trapped hole's", "reaction": "In_Ga(0) + Sn_Ga(+1) → In_Ga–Sn_Ga(+1)", "binding_eV": {"HSE06": -0.01}}, {"fermi_level": "mid-gap", "reaction": "In_Ga(0) + Sn_Ga(+1) → In_Ga–Sn_Ga(+1)", "binding_eV": {"HSE06": -0.01}}, {"fermi_level": "the conduction band's bottom", "reaction": "In_Ga(0) + Sn_Ga(+1) → In_Ga–Sn_Ga(+1)", "binding_eV": {"HSE06": -0.01}}], "between_neutral_defects_in_HSE06": {"binding_eV": {"HSE06": -0.01}, "with_their_carriers_in_the_crystal": ["In_Ga–Sn_Ga(+1)", "Sn_Ga(+1)"]}}, "stable_charges_in_HSE06": [1], "charge_transition_levels": [], "parts_alone": {"In_Ga": {"stable_charges_in_HSE06": [0], "charge_transition_levels": []}, "Sn_Ga": {"stable_charges_in_HSE06": [1], "charge_transition_levels": []}}, "states": [{"method": "HSE06", "charge": 1, "stable_for_fermi_levels_eV": [0.0, 4.18], "net_spin_μB": 0, "structure": "One In lies on a 6-fold site of Ga, with 6 O at 2.06 to 2.23 Å. One Sn lies on a 6-fold site of Ga, with 6 O at 2.01 to 2.10 Å. Those two atoms are 3.22 Å apart.", "energy_eV": {"HSE06": -4063.898}, "of_which_Kumagai_Oba_correction_eV": 0.295, "nearest_atoms": ["In -0.90 -0.78 -1.08", "Sn 0.90 0.78 1.08", "O 2.88 0.77 1.45", "O 0.55 2.36 2.28", "O 0.53 -0.81 2.27", "O -2.94 -0.75 -1.39", "O -1.06 0.85 0.44", "O -0.45 -2.43 -2.25", "O -0.48 0.91 -2.23", "O 1.14 -0.77 -0.30", "O 1.05 2.31 -0.34", "O -0.99 -2.36 0.44"]}], "search": {"charges_tried": [-1, 0, 1], "r2SCAN_relaxations_in_the_small_cell": 183, "r2SCAN_relaxations_in_the_main_cell": 11, "HSE06_relaxations": 1}, "host_crystal": {"lattice": "relaxed in r²SCAN", "primitive_cell_Å": ["0.0000 3.0389 0.0000", "-1.3883 0.0000 5.6397", "6.1273 -1.5195 0.0024"], "atoms_Å": ["Ga 0.7000 0.0000 1.6630", "Ga 4.0390 1.5195 3.9792", "Ga 3.9246 0.0000 1.0480", "Ga 0.8144 1.5195 4.5941", "O 1.1667 0.0000 3.4363", "O 3.5723 1.5195 2.2059", "O 2.0360 0.0000 0.3591", "O 2.7030 1.5195 5.2830", "O 5.0319 0.0000 4.2674", "O -0.2929 1.5195 1.3748"], "static_permittivity_in_r2SCAN_xx_yy_zz": [10.2, 10.4, 12.2], "supercells": {"small": {"atoms": 80, "nearest_image_Å": 9.5}, "main": {"atoms": 170, "nearest_image_Å": 12.6, "matrix": [[-2, -2, -1], [-4, 1, 0], [1, -1, -2]], "k_point": [0.23, -0.188, -0.083]}, "large": {"atoms": 340, "nearest_image_Å": 16.3}}}, "notes_on_the_results": {"notes_with_values_in_HSE06_unless_they_name_another_method": ["In HSE06 the host traps a hole by itself, 0.24 eV from the band's edge, so a further one that a defect holds no more than 0.05 eV deeper isn't counted."]}, "run_times": ["search of many r²SCAN relaxations, four at a time, in the small cell, 6 runs (80 atoms): 779 to 1,222 s each on 16 vCPUs (AMD EPYC).", "r²SCAN relaxation, in the main cell, 12 runs: 52 to 238 s each on 8 vCPUs (AMD EPYC).", "HSE06 band edges, in the primitive cell (10 atoms): 16 s on 32 vCPUs (AMD EPYC).", "r²SCAN band edges, in the primitive cell, 2 runs (10 atoms): 4 to 44 s each on 32 vCPUs (AMD EPYC).", "HSE06 relaxation, in the main cell, 2 runs: 7 s each on one H100.", "r²SCAN relaxation, in the large cell: 58 s on 32 vCPUs (AMD EPYC).", "r²SCAN relaxation, in the large cell: 6 s on one H100.", "PBE0 relaxation, in the main cell, 2 runs: 6 to 7 s each on one H100.", "PBE0 band edges, in the primitive cell (10 atoms): 13 s on 32 vCPUs (AMD EPYC)."]}